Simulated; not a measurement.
{"formula": "NaHoNiWO6", "space_group": "P2_1", "property": "spontaneous polarisation and its reversal", "method": {"name": "r²SCAN+U (U = 2.4 eV on Ni and 3 eV on W), by the Berry phase along a path from a relaxed non-polar structure, at 0 K", "program": "Our DFT code, with our own scripts for that structure, the path, the branch and the barrier", "known_error": "In our tests on 22 ferroelectric phases, the polarisation at 0 K was typically 28% from the one measured at finite temperature and usually too high, by half or more in all five with barriers under 5 meV per atom. At worst it was 6.6 times the measured one in SrBi₂Ta₂O₉ and 3.5 times in Sn₂P₂S₆, or 1.9 and 2.3 times other published values, which we took up only after seeing those misses. No measurement tests the barrier or the field."}, "notes": ["The polarisation is the change from the reference, a non-polar structure halfway to the reversed crystal, on the one branch that the Berry phase follows over 8 points of a path from there to the crystal, which are interpolated and not relaxed. It is the charge that this route carries, and one that moves other atoms, or turns whole molecules, can give another size or the opposite sign.", "The reference was relaxed with its symmetry held, and is given with its own axes, origin and order of sites.", "The reference is the top of the path. Another route could be easier.", "The ideal field comes from the path's steepest slope of the energy against the polarisation, with the whole crystal turning over at once. Real crystals switch at far lower fields, by moving the walls between domains, if they don't break down first.", "Of six far references that were found, DFT was given only the two that a learned potential, PET-OMat, chose after relaxing each itself. No value here is the potential's.", "References were sought only in the cell of the crystal's magnetic order. An antipolar order that needs a larger cell wasn't tried, and could lie far lower, even below the crystal.", "The tests that give the known error had no compound of Ho.", "The values leave out spin–orbit coupling.", "The remaining notes are on the crystal's structure and ground state.", "Ho is calculated as trivalent, with its 4f electrons held in the core, so their moment and levels are left out. Its PAW file is pslibrary's, regenerated with an added f projector that was set by agreement with VASP.", "In our tests on oxides of divalent Mn or Ni, the gap in r²SCAN with a U was mostly too narrow, by up to 1.8 eV.", "With spin–orbit coupling a gap in r²SCAN+U is usually too narrow, so it needn't be nearer the real one than the gap without.", "The ground state's values with spin–orbit coupling are our DFT code's without it, plus the changes that VASP finds in r²SCAN+U, since our DFT code can't add it with our PAW files that hold 4f electrons in the core.", "r²SCAN+U can choose the wrong magnetic order, or give one to a crystal that really has none."], "caution": "Some of these results are doubtful; see the notes after them.", "values": {"spontaneous_polarisation_μC_per_cm2": 20.5, "switching_barrier_upper_bound_meV_per_atom": 40.7, "polar_well_depth_upper_bound_meV_per_atom": 40.7, "ideal_switching_field_upper_bound_MV_per_cm": 43.5, "its_components_along_the_axes_μC_per_cm2": {"b": 20.5}, "quanta_between_branches_μC_per_cm2": {"b": 39.1}, "shifts_along_the_polarisation_Å": {"Na": -0.18, "Ho": 0.4, "Ni": 0.07, "W": 0.04, "O1": -0.35, "O2": -0.24, "O3": -0.16, "O4": 0.2, "O5": 0.26, "O6": 0.29}, "reference_band_gap_eV": 3.54, "reference_energy_above_the_crystal_meV_per_atom": 40.7, "reference_structure": {"space_group": "P2_1/m", "cell": {"a": 5.395, "b": 5.418, "c": 7.753, "beta": 90.77}, "sites": [["Na", "2e", 0.2302, 0.25, 0.4992], ["Ho", "2e", 0.2699, 0.25, 0.9942], ["Ni", "2e", 0.7492, 0.25, 0.7509], ["W", "2e", 0.7572, 0.25, 0.2681], ["O", "2e", 0.6493, 0.25, 0.4886], ["O", "2e", 0.8607, 0.25, 0.0092], ["O", "4f", 0.0157, 0.0001, 0.7064], ["O", "4f", 0.4944, 0.5099, 0.8206]]}}, "structure": {"cell": {"a": 5.298, "b": 5.492, "c": 7.731, "beta": 90.11}, "sites": [["Na", "2a", 0.2458, 0, 0.0016], ["Ho", "2a", 0.2659, 0.1056, 0.5007], ["Ni", "2a", 0.2498, 0.5445, 0.7497], ["W", "2a", 0.239, 0.5394, 0.2348], ["O", "2a", 0.0565, 0.2185, 0.779], ["O", "2a", 0.0762, 0.238, 0.2167], ["O", "2a", 0.1423, 0.5039, 0.4955], ["O", "2a", 0.3293, 0.5696, 0.0095], ["O", "2a", 0.4385, 0.8193, 0.3155], ["O", "2a", 0.4649, 0.845, 0.6854]], "relaxed_in": "r²SCAN+U (U = 2.4 eV on Ni and 3 eV on W)", "starting_structure": "a calculated one from the Open Quantum Materials Database"}, "ground_state": {"method": "r²SCAN+U", "program": "our DFT code", "energy_above_hull_meV_per_atom": 8, "magnetic_order_without_4f_moments": "antiferromagnetic"}, "notes_on_the_results": {"notes": ["The shifts of the crystal's sites run from the reference to the crystal, and are measured from the mean of the O atoms. The largest shift in any direction is 0.53 Å, of O.", "The path has a gap at every point that was calculated.", "The search went on to far references, which take a large shear, or a shift of over 1.2 Å for some atom or 0.56 Å as a root mean square. Their paths' values are printed only for comparison, since a real crystal may well not switch by so long a route.", "A far one, in space group C222_1, lies 420 meV per atom above the crystal. Its unrelaxed path's barrier is 635 meV per atom, and it carries 38.2 μC/cm².", "A far one, in space group P-1, lies 241 meV per atom above the crystal. It gives no polarisation, since the moments change on the way to it.", "The remaining notes are on the crystal's structure and ground state.", "The ground state's band edges weren't searched for again with spin–orbit coupling, so its gap with that may be too wide."]}, "run_times": {"this_property": ["Our DFT code, r²SCAN+U relaxation, 5 runs (40 atoms, spin-polarised): from 27 s (16 k-points, 2 steps) to 2.6 min (30 k-points, 16 steps) on 16 vCPUs (AMD EPYC), summing to 5.6 min.", "Our DFT code, r²SCAN+U single point, 3 runs (40 atoms, spin-polarised): from 52 s (96 k-points) to 1.9 min (80 k-points) on 16 vCPUs, summing to 3.8 min.", "Our DFT code, r²SCAN+U single point with band energies, 7 runs (40 atoms, spin-polarised): from 47 s (96 k-points, bands at 15 k-points) to 2.1 min (72 k-points, bands at 57 k-points) on 16 vCPUs (AMD EPYC), summing to 10 min.", "Our DFT code, r²SCAN+U single point with Berry-phase polarisation, 38 runs (40 atoms, 45 k-points, spin-polarised): 2.4 to 11 min each on 16 vCPUs, summing to 3.0 h.", "The learned potential PET-OMat, screening of polarisation-switching paths (40 atoms, 6 paths): 43 s on 4 vCPUs (Intel Xeon).", "Together these used 53 vCPU-hours."]}}